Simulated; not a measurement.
{"formula": "KTl2BiI6", "space_group": "R3", "property": "electric field gradients and quadrupole couplings", "method": {"name": "r²SCAN+rVV10", "program": "dft", "known_error": "In our tests on 74 crystals, 83 quadrupole couplings of various elements lay typically 10% from the measured ones, and within 25% four times in five, though small ones can be far off."}, "notes": ["The gradients are for atoms at rest. Vzz is the tensor's principal value of largest size. A coupling is the size of eQVzz/h, for the isotope's tabulated quadrupole moment Q (Stone, IAEA, INDC(NDS)-0833, 2021, and for Bi arXiv:2503.19488). A site's number counts its element's sites in the structure's order. The gradients are calculated with harder PAW data than usual, which can change the gradients at elements other than Bi by about a tenth.", "Spin–orbit coupling is left out, which can move the gradients at and beside Tl, Bi and I. In our tests it moved some heavy elements' by next to nothing, and Bi's in Bi₂Se₃ by over half.", "The remaining notes are on the crystal's structure and ground state.", "Without spin–orbit coupling, the gap in r²SCAN+rVV10 of a compound of Pb, Bi or Po can be far wider than the real one, as it is in PbTe and Bi₂Te₃.", "With spin–orbit coupling a gap in r²SCAN+rVV10 is usually too narrow, so it needn't be nearer the real one than the gap without."], "values": {"sites": {"K": {"Vzz_1e21_V_per_m2": 0.72, "asymmetry": 0.0, "isotope": "39K", "quadrupole_coupling_size_MHz": 1.05, "highest_NQR_line_MHz": 0.525}, "Tl1": {"Vzz_1e21_V_per_m2": 3.69, "asymmetry": 0.0}, "Tl2": {"Vzz_1e21_V_per_m2": 3.35, "asymmetry": 0.0}, "Bi": {"Vzz_1e21_V_per_m2": -0.68, "asymmetry": 0.0, "Vzz_axis": "along c", "isotope": "209Bi", "quadrupole_coupling_size_MHz": 6.92, "highest_NQR_line_MHz": 1.15}, "I1": {"Vzz_1e21_V_per_m2": 31.2, "asymmetry": 0.39, "isotope": "127I", "quadrupole_coupling_size_MHz": 519, "highest_NQR_line_MHz": 151}, "I2": {"Vzz_1e21_V_per_m2": 33.5, "asymmetry": 0.28, "isotope": "127I", "quadrupole_coupling_size_MHz": 558, "highest_NQR_line_MHz": 165}}}, "structure": {"cell": {"a": 8.669, "c": 21.051}, "sites": [["K", "3a", 0, 0, 0], ["Tl", "3a", 0, 0, 0.2042], ["Tl", "3a", 0, 0, 0.7237], ["Bi", "3a", 0, 0, 0.5139], ["I", "9b", 0.0054, 0.7215, 0.6037], ["I", "9b", 0.0621, 0.3485, 0.0998]], "relaxed_in": "r²SCAN+rVV10", "starting_structure": "a calculated one from the Alexandria database"}, "ground_state": {"method": "r²SCAN+rVV10", "program": "dft", "energy_above_hull_meV_per_atom": 53, "magnetic_order": "none"}, "notes_on_the_results": {"notes": ["By Löwdin's projections, Bi's p orbital along the axis of Vzz holds 0.75 electrons, and the two across it 0.75 each on average. These counts move charge from anions to cations, so they compare only between sites with like neighbours, and to about 0.03 electron. In our tests an imbalance of under 0.2 electron followed the gradient poorly."]}, "run_times": {"this_property": ["r²SCAN+rVV10 single point with electric field gradients (10 atoms, 98 k-points, 800 eV cutoff): 3.1 min on 4 vCPUs (Intel Xeon).", "r²SCAN+rVV10 single point (10 atoms, 98 k-points): 80 s on 4 vCPUs (Intel Xeon).", "Together these used 18 vCPU-minutes."]}}